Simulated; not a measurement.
{"formula": "AgTi2(AsO4)3", "space_group": "R-3c", "property": "electric field gradients and quadrupole couplings", "method": {"name": "r²SCAN", "program": "dft", "known_error": "In our tests on 74 crystals, 83 quadrupole couplings of various elements lay typically 10% from the measured ones, and within 25% four times in five, though small ones can be far off."}, "notes": ["The gradients are for atoms at rest. Vzz is the tensor's principal value of largest size. A coupling is the size of eQVzz/h, for the isotope's tabulated quadrupole moment Q (Stone, IAEA, INDC(NDS)-0833, 2021). A site's number counts its element's sites in the structure's order.", "The remaining notes are on the crystal's structure and ground state.", "r²SCAN puts Cu's and Ag's filled d levels too high, so such a compound's gap is typically 0.8 to 1.5 eV too narrow, and can close."], "values": {"sites": {"Ag": {"Vzz_1e21_V_per_m2": -5.33, "asymmetry": 0.0}, "Ti": {"Vzz_1e21_V_per_m2": 0.27, "asymmetry": 0.0, "isotope": "49Ti", "quadrupole_coupling_size_MHz": 1.6, "highest_NQR_line_MHz": 0.342}, "As": {"Vzz_1e21_V_per_m2": 2.6, "asymmetry": 0.47, "Vzz_axis": "at 34° to its shortest bond (to O)", "isotope": "75As", "quadrupole_coupling_size_MHz": 19.6, "highest_NQR_line_MHz": 10.1}, "O1": {"Vzz_1e21_V_per_m2": 13.0, "asymmetry": 0.06, "isotope": "17O", "quadrupole_coupling_size_MHz": 8.07, "highest_NQR_line_MHz": 2.42}, "O2": {"Vzz_1e21_V_per_m2": 13.3, "asymmetry": 0.31, "isotope": "17O", "quadrupole_coupling_size_MHz": 8.21, "highest_NQR_line_MHz": 2.42}}}, "structure": {"cell": {"a": 8.881, "c": 22.561}, "sites": [["Ag", "6b", 0, 0, 0], ["Ti", "12c", 0, 0, 0.1439], ["As", "18e", 0.2855, 0, 0.25], ["O", "36f", 0.0281, 0.1933, 0.1892], ["O", "36f", 0.0295, 0.1844, 0.9123]], "relaxed_in": "r²SCAN", "starting_structure": "a guess, made by putting other elements into another crystal's structure, and relaxing or resizing it with learned potentials"}, "ground_state": {"method": "r²SCAN", "program": "dft", "energy_above_hull_meV_per_atom": 0, "magnetic_order": "none"}, "notes_on_the_results": {"notes": ["By Löwdin's projections, As's p orbital along the axis of Vzz holds 0.64 electrons, and the two across it 0.65 each on average. These counts move charge from anions to cations, so they compare only between sites with like neighbours, and to about 0.03 electron. In our tests an imbalance of under 0.2 electron followed the gradient poorly."]}, "run_times": {"this_property": ["r²SCAN single point with electric field gradients (36 atoms, 108 k-points): 15 s on 16 vCPUs (AMD EPYC).", "r²SCAN single point (36 atoms, 108 k-points): 22 s on 16 vCPUs (AMD EPYC).", "Together these used 9.9 vCPU-minutes."]}}